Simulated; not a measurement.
{"formula": "Tl2BeF4", "space_group": "Pnma", "property": "infrared spectrum", "method": {"name": "r²SCAN, from the harmonic vibrations at Γ and the Born charges", "program": "dft", "known_error": "In our tests of r²SCAN on 200 measured infrared and Raman lines of 41 crystals, half of the frequencies were within 1.6% and nine in ten within 7%, soft ones worst, but no intensity was compared with a measurement."}, "notes": ["By symmetry, the optical modes are 13Ag + 8B1g + 13B2g + 8B3g, seen in Raman spectra alone; 12B1u + 7B2u + 12B3u, seen in infrared spectra alone; and 8Au, seen in neither.", "Only a few kinds of bond are examined in naming a mode's motion, so it may also stretch others.", "The lines are at their harmonic, transverse frequencies. Stability away from Γ wasn't calculated. Intensities are areas, averaged over directions and for a mole of the formula as it's written. A relative one has the largest as 100, and is null where symmetry forbids the line. Brackets give the direction of the field that is absorbed. Only the main shares of the kinetic energy are given.", "The values leave out spin–orbit coupling.", "The remaining notes are on the crystal's structure and ground state.", "Without spin–orbit coupling, the gap in r²SCAN of a halide of Tl or Pb is typically about 10% too narrow.", "With spin–orbit coupling a gap in r²SCAN is usually too narrow, so it needn't be nearer the real one than the gap without."], "caution": "Some of these results are doubtful; see the notes after them.", "values": {"infrared_active_lines": 31, "strongest_line_cm-1": 788, "its_intensity_km_per_mol": 650, "total_intensity_km_per_mol": 2550, "highest_polar_longitudinal_frequency_cm-1": 864, "lines": [{"frequency_cm-1": 23, "symmetry": "Ag", "relative_intensity": null, "raman_active": true, "kinetic_energy": "Tl 77%, F 22%"}, {"frequency_cm-1": 25, "symmetry": "B1u (∥ c)", "relative_intensity": 0, "raman_active": false, "kinetic_energy": "Tl 91%"}, {"frequency_cm-1": 28, "symmetry": "Au", "relative_intensity": null, "raman_active": false, "kinetic_energy": "Tl 88%"}, {"frequency_cm-1": 28, "symmetry": "B2g", "relative_intensity": null, "raman_active": true, "kinetic_energy": "Tl 95%"}, {"frequency_cm-1": 29, "symmetry": "B1g", "relative_intensity": null, "raman_active": true, "kinetic_energy": "Tl 99%"}, {"frequency_cm-1": 31, "symmetry": "Ag", "relative_intensity": null, "raman_active": true, "kinetic_energy": "Tl 99%"}, {"frequency_cm-1": 32, "symmetry": "B3u (∥ a)", "relative_intensity": 0, "raman_active": false, "kinetic_energy": "Tl 97%"}, {"frequency_cm-1": 34, "symmetry": "B3g", "relative_intensity": null, "raman_active": true, "kinetic_energy": "Tl 94%"}, {"frequency_cm-1": 37, "symmetry": "Au", "relative_intensity": null, "raman_active": false, "kinetic_energy": "Tl 93%"}, {"frequency_cm-1": 40, "symmetry": "B1g", "relative_intensity": null, "raman_active": true, "kinetic_energy": "Tl 63%, F 34%"}, {"frequency_cm-1": 41, "symmetry": "B2g", "relative_intensity": null, "raman_active": true, "kinetic_energy": "Tl 96%"}, {"frequency_cm-1": 42, "symmetry": "Ag", "relative_intensity": null, "raman_active": true, "kinetic_energy": "Tl 91%"}, {"frequency_cm-1": 42, "symmetry": "B3g", "relative_intensity": null, "raman_active": true, "kinetic_energy": "Tl 90%"}, {"frequency_cm-1": 45, "symmetry": "B1u (∥ c)", "relative_intensity": 5, "raman_active": false, "kinetic_energy": "Tl 82%, F 17%"}, {"frequency_cm-1": 46, "symmetry": "Ag", "relative_intensity": null, "raman_active": true, "kinetic_energy": "Tl 81%, F 16%"}, {"frequency_cm-1": 47, "symmetry": "B3u (∥ a)", "relative_intensity": 0, "raman_active": false, "kinetic_energy": "Tl 99%"}, {"frequency_cm-1": 48, "symmetry": "B2u (∥ b)", "relative_intensity": 3, "raman_active": false, "kinetic_energy": "Tl 85%"}, {"frequency_cm-1": 55, "symmetry": "B2u (∥ b)", "relative_intensity": 5, "raman_active": false, "kinetic_energy": "F 82%, Tl 16%", "motion": "turns BeF₄ groups"}, {"frequency_cm-1": 55, "symmetry": "B3u (∥ a)", "relative_intensity": 0, "raman_active": false, "kinetic_energy": "Tl 95%"}, {"frequency_cm-1": 59, "symmetry": "B3g", "relative_intensity": null, "raman_active": true, "kinetic_energy": "F 91%", "motion": "turns BeF₄ groups"}, {"frequency_cm-1": 59, "symmetry": "B2g", "relative_intensity": null, "raman_active": true, "kinetic_energy": "Tl 77%, F 22%"}, {"frequency_cm-1": 60, "symmetry": "B1g", "relative_intensity": null, "raman_active": true, "kinetic_energy": "F 91%", "motion": "turns BeF₄ groups"}, {"frequency_cm-1": 62, "symmetry": "Ag", "relative_intensity": null, "raman_active": true, "kinetic_energy": "F 63%, Tl 36%"}, {"frequency_cm-1": 63, "symmetry": "Au", "relative_intensity": null, "raman_active": false, "kinetic_energy": "F 92%", "motion": "turns BeF₄ groups"}, {"frequency_cm-1": 69, "symmetry": "B2g", "relative_intensity": null, "raman_active": true, "kinetic_energy": "Tl 84%, F 15%"}, {"frequency_cm-1": 70, "symmetry": "B1u (∥ c)", "relative_intensity": 12, "raman_active": false, "kinetic_energy": "F 54%, Tl 42%"}, {"frequency_cm-1": 71, "symmetry": "B1g", "relative_intensity": null, "raman_active": true, "kinetic_energy": "F 75%, Tl 22%"}, {"frequency_cm-1": 73, "symmetry": "B2u (∥ b)", "relative_intensity": 21, "raman_active": false, "kinetic_energy": "F 85%"}, {"frequency_cm-1": 73, "symmetry": "B1u (∥ c)", "relative_intensity": 7, "raman_active": false, "kinetic_energy": "Tl 61%, F 37%"}, {"frequency_cm-1": 76, "symmetry": "B2g", "relative_intensity": null, "raman_active": true, "kinetic_energy": "F 67%, Tl 32%", "motion": "turns BeF₄ groups"}, {"frequency_cm-1": 77, "symmetry": "B3u (∥ a)", "relative_intensity": 27, "raman_active": false, "kinetic_energy": "F 79%, Tl 16%", "motion": "shifts BeF₄ groups"}, {"frequency_cm-1": 77, "symmetry": "Au", "relative_intensity": null, "raman_active": false, "kinetic_energy": "F 93%", "motion": "turns BeF₄ groups"}, {"frequency_cm-1": 81, "symmetry": "B1u (∥ c)", "relative_intensity": 2, "raman_active": false, "kinetic_energy": "F 69%, Tl 29%"}, {"frequency_cm-1": 82, "symmetry": "Au", "relative_intensity": null, "raman_active": false, "kinetic_energy": "F 89%"}, {"frequency_cm-1": 83, "symmetry": "B3g", "relative_intensity": null, "raman_active": true, "kinetic_energy": "F 90%", "motion": "shifts BeF₄ groups"}, {"frequency_cm-1": 84, "symmetry": "B2u (∥ b)", "relative_intensity": 2, "raman_active": false, "kinetic_energy": "F 94%", "motion": "turns BeF₄ groups"}, {"frequency_cm-1": 88, "symmetry": "Ag", "relative_intensity": null, "raman_active": true, "kinetic_energy": "F 86%", "motion": "shifts BeF₄ groups"}, {"frequency_cm-1": 93, "symmetry": "B3u (∥ a)", "relative_intensity": 4, "raman_active": false, "kinetic_energy": "F 93%", "motion": "turns BeF₄ groups"}, {"frequency_cm-1": 95, "symmetry": "B2g", "relative_intensity": null, "raman_active": true, "kinetic_energy": "F 79%", "motion": "shifts BeF₄ groups"}, {"frequency_cm-1": 97, "symmetry": "B3g", "relative_intensity": null, "raman_active": true, "kinetic_energy": "F 95%", "motion": "turns BeF₄ groups"}, {"frequency_cm-1": 101, "symmetry": "Ag", "relative_intensity": null, "raman_active": true, "kinetic_energy": "F 86%"}, {"frequency_cm-1": 103, "symmetry": "B1g", "relative_intensity": null, "raman_active": true, "kinetic_energy": "F 91%", "motion": "turns BeF₄ groups"}, {"frequency_cm-1": 110, "symmetry": "B1u (∥ c)", "relative_intensity": 3, "raman_active": false, "kinetic_energy": "F 83%"}, {"frequency_cm-1": 128, "symmetry": "B2g", "relative_intensity": null, "raman_active": true, "kinetic_energy": "F 87%", "motion": "shifts BeF₄ groups"}, {"frequency_cm-1": 146, "symmetry": "B3u (∥ a)", "relative_intensity": 0, "raman_active": false, "kinetic_energy": "F 84%", "motion": "shifts BeF₄ groups"}, {"frequency_cm-1": 226, "symmetry": "Ag", "relative_intensity": null, "raman_active": true, "kinetic_energy": "F 100%", "motion": "bends BeF₄ groups"}, {"frequency_cm-1": 228, "symmetry": "B3g", "relative_intensity": null, "raman_active": true, "kinetic_energy": "F 100%", "motion": "bends BeF₄ groups"}, {"frequency_cm-1": 230, "symmetry": "B2u (∥ b)", "relative_intensity": 0, "raman_active": false, "kinetic_energy": "F 100%", "motion": "bends BeF₄ groups"}, {"frequency_cm-1": 232, "symmetry": "Au", "relative_intensity": null, "raman_active": false, "kinetic_energy": "F 100%", "motion": "bends BeF₄ groups"}, {"frequency_cm-1": 234, "symmetry": "B1g", "relative_intensity": null, "raman_active": true, "kinetic_energy": "F 100%", "motion": "bends BeF₄ groups"}, {"frequency_cm-1": 238, "symmetry": "B2g", "relative_intensity": null, "raman_active": true, "kinetic_energy": "F 100%", "motion": "bends BeF₄ groups"}, {"frequency_cm-1": 238, "symmetry": "B3u (∥ a)", "relative_intensity": 0, "raman_active": false, "kinetic_energy": "F 100%", "motion": "bends BeF₄ groups"}, {"frequency_cm-1": 259, "symmetry": "B1u (∥ c)", "relative_intensity": 0, "raman_active": false, "kinetic_energy": "F 100%", "motion": "bends BeF₄ groups"}, {"frequency_cm-1": 350, "symmetry": "Ag", "relative_intensity": null, "raman_active": true, "kinetic_energy": "F 92%", "motion": "bends BeF₄ groups"}, {"frequency_cm-1": 354, "symmetry": "B2g", "relative_intensity": null, "raman_active": true, "kinetic_energy": "F 93%", "motion": "bends BeF₄ groups"}, {"frequency_cm-1": 355, "symmetry": "B1u (∥ c)", "relative_intensity": 1, "raman_active": false, "kinetic_energy": "F 92%", "motion": "bends BeF₄ groups"}, {"frequency_cm-1": 358, "symmetry": "Au", "relative_intensity": null, "raman_active": false, "kinetic_energy": "F 92%", "motion": "bends BeF₄ groups"}, {"frequency_cm-1": 358, "symmetry": "B3u (∥ a)", "relative_intensity": 1, "raman_active": false, "kinetic_energy": "F 94%", "motion": "bends BeF₄ groups"}, {"frequency_cm-1": 358, "symmetry": "B3g", "relative_intensity": null, "raman_active": true, "kinetic_energy": "F 92%", "motion": "bends BeF₄ groups"}, {"frequency_cm-1": 361, "symmetry": "B1u (∥ c)", "relative_intensity": 1, "raman_active": false, "kinetic_energy": "F 93%", "motion": "bends BeF₄ groups"}, {"frequency_cm-1": 362, "symmetry": "B2u (∥ b)", "relative_intensity": 3, "raman_active": false, "kinetic_energy": "F 92%", "motion": "bends BeF₄ groups"}, {"frequency_cm-1": 364, "symmetry": "B3u (∥ a)", "relative_intensity": 3, "raman_active": false, "kinetic_energy": "F 93%", "motion": "bends BeF₄ groups"}, {"frequency_cm-1": 365, "symmetry": "B1g", "relative_intensity": null, "raman_active": true, "kinetic_energy": "F 92%", "motion": "bends BeF₄ groups"}, {"frequency_cm-1": 369, "symmetry": "Ag", "relative_intensity": null, "raman_active": true, "kinetic_energy": "F 93%", "motion": "bends BeF₄ groups"}, {"frequency_cm-1": 378, "symmetry": "B2g", "relative_intensity": null, "raman_active": true, "kinetic_energy": "F 95%", "motion": "bends BeF₄ groups"}, {"frequency_cm-1": 542, "symmetry": "B3u (∥ a)", "relative_intensity": 0, "raman_active": false, "kinetic_energy": "F 100%", "motion": "stretches Be–F symmetrically"}, {"frequency_cm-1": 543, "symmetry": "Ag", "relative_intensity": null, "raman_active": true, "kinetic_energy": "F 100%", "motion": "stretches Be–F symmetrically"}, {"frequency_cm-1": 543, "symmetry": "B1u (∥ c)", "relative_intensity": 0, "raman_active": false, "kinetic_energy": "F 100%", "motion": "stretches Be–F symmetrically"}, {"frequency_cm-1": 545, "symmetry": "B2g", "relative_intensity": null, "raman_active": true, "kinetic_energy": "F 100%", "motion": "stretches Be–F symmetrically"}, {"frequency_cm-1": 766, "symmetry": "Ag", "relative_intensity": null, "raman_active": true, "kinetic_energy": "Be 84%, F 16%", "motion": "stretches Be–F antisymmetrically"}, {"frequency_cm-1": 768, "symmetry": "B2g", "relative_intensity": null, "raman_active": true, "kinetic_energy": "Be 84%, F 15%", "motion": "stretches Be–F antisymmetrically"}, {"frequency_cm-1": 768, "symmetry": "B1u (∥ c)", "relative_intensity": 94, "raman_active": false, "kinetic_energy": "Be 84%, F 16%", "motion": "stretches Be–F antisymmetrically"}, {"frequency_cm-1": 786, "symmetry": "B1g", "relative_intensity": null, "raman_active": true, "kinetic_energy": "Be 84%, F 16%", "motion": "stretches Be–F antisymmetrically"}, {"frequency_cm-1": 788, "symmetry": "B2u (∥ b)", "relative_intensity": 100, "raman_active": false, "kinetic_energy": "Be 84%, F 16%", "motion": "stretches Be–F antisymmetrically"}, {"frequency_cm-1": 792, "symmetry": "Au", "relative_intensity": null, "raman_active": false, "kinetic_energy": "Be 84%, F 16%", "motion": "stretches Be–F antisymmetrically"}, {"frequency_cm-1": 793, "symmetry": "B3g", "relative_intensity": null, "raman_active": true, "kinetic_energy": "Be 84%, F 16%", "motion": "stretches Be–F antisymmetrically"}, {"frequency_cm-1": 808, "symmetry": "B3u (∥ a)", "relative_intensity": 62, "raman_active": false, "kinetic_energy": "Be 83%, F 17%", "motion": "stretches Be–F antisymmetrically"}, {"frequency_cm-1": 813, "symmetry": "B3u (∥ a)", "relative_intensity": 31, "raman_active": false, "kinetic_energy": "Be 82%, F 18%", "motion": "stretches Be–F antisymmetrically"}, {"frequency_cm-1": 814, "symmetry": "B1u (∥ c)", "relative_intensity": 0, "raman_active": false, "kinetic_energy": "Be 83%, F 17%", "motion": "stretches Be–F antisymmetrically"}, {"frequency_cm-1": 817, "symmetry": "Ag", "relative_intensity": null, "raman_active": true, "kinetic_energy": "Be 84%, F 16%", "motion": "stretches Be–F antisymmetrically"}, {"frequency_cm-1": 835, "symmetry": "B2g", "relative_intensity": null, "raman_active": true, "kinetic_energy": "Be 83%, F 17%", "motion": "stretches Be–F antisymmetrically"}]}, "structure": {"cell": {"a": 7.705, "b": 5.772, "c": 10.292}, "sites": [["Tl", "4c", 0.0154, 0.25, 0.1895], ["Tl", "4c", 0.3345, 0.25, 0.9085], ["Be", "4c", 0.2576, 0.25, 0.5794], ["F", "4c", 0.2009, 0.25, 0.4335], ["F", "4c", 0.4571, 0.25, 0.5927], ["F", "8d", 0.1789, 0.0295, 0.6429]], "relaxed_in": "r²SCAN", "starting_structure": "a measured one from the Crystallography Open Database"}, "ground_state": {"method": "r²SCAN", "program": "dft", "energy_above_hull_meV_per_atom": 0, "magnetic_order": "none"}, "notes_on_the_results": {"notes": ["The second strongest line, at 768 cm⁻¹, is 94% as strong as the strongest, so a small error could make them change places.", "The Born charges, as means over directions and each element's atoms, are 1.79 for Tl, 1.97 for Be and −1.39 for F."]}, "run_times": {"this_property": ["r²SCAN DFPT Γ-point phonons, permittivity and Born charges with their ground state (28 atoms, 24 k-points, further k-points of its own for the field's response): 56 s on 16 vCPUs (AMD EPYC)."]}}